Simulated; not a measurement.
{"formula": "NbVO5", "space_group": "P4/nmm", "property": "band gap", "method": {"name": "HSE06, without phonons or spin–orbit coupling, but for the values that name the coupling", "program": "dft", "known_error": "In our tests on 25 oxides of early transition metals to which it gave 2 to 4 eV, HSE06 missed the measured gap, mostly an edge of absorption, by 0.4 eV on average, and was usually too wide."}, "caution": "The crystal's structure or ground state is in some doubt; see the notes after the results.", "values": {"band_gap_eV": 3.08, "gap_type": "direct", "valence_top_at": "Γ", "conduction_bottom_at": "Γ", "least_direct_gap_eV": 3.08, "band_gap_with_spin_orbit_eV": 3.08}, "structure": {"origin_choice": 2, "cell": {"a": 6.763, "c": 4.1}, "sites": [["Nb", "2c", 0.25, 0.25, 0.3038], ["V", "2a", 0.75, 0.25, 0], ["O", "2c", 0.25, 0.25, 0.7348], ["O", "8i", 0.25, 0.5416, 0.2336]], "relaxed_in": "r²SCAN", "starting_structure": "a calculated one from the Materials Project"}, "ground_state": {"method": "r²SCAN", "program": "dft", "energy_above_hull_meV_per_atom": 8, "band_gap_eV": 2.1, "magnetic_order": "none"}, "notes_on_the_results": {"notes": ["Spin–orbit coupling doesn't change the gap in r²SCAN on this structure, and so is taken not to change HSE06's.", "The remaining notes are on the crystal's structure and ground state.", "The crystal lies 8 meV per atom above another structure of this formula, one from the Materials Project in space group P2_1/c."]}, "run_times": {"this_property": ["HSE06 single point with band energies (14 atoms, 54 k-points, bands at 5 k-points): 15 s on 16 vCPUs (AMD EPYC).", "r²SCAN+SOC single point with band energies (14 atoms, 48 k-points, with a search for the band edges over many further k-points): 9 s on 16 vCPUs (AMD EPYC).", "Together these used 6.4 vCPU-minutes.", "Of these, the runs added for a study of the band edges with spin–orbit coupling (methods run: r²SCAN+SOC) used 2.4 vCPU-minutes.", "A calculation may also rest on runs that weren't added for it."]}}